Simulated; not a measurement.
{"step": "Co(CO)2* → Co(CO)* + CO*", "covered_by": "Al(CH3)*, 6 in the cell, or 6.6 a nm²", "face": "CoAl(110)", "about": "Part of a network of reactions for the thermal atomic layer deposition of CoAl on itself. The slab was cut from the crystal at rev-vdW-DF2's lattice (a = 2.839 Å), and is 6.2 Å thick, with its lowest 50% of atoms held and Al and Co outermost. It's the face that NiAl and RhAl have lowest in rev-vdW-DF2, and its surface energy is 5% above that of CoAl's own lowest, (210), at the middle of the film's range of chemical potentials. In rev-vdW-DF2's tests of this slab with Cl, CO and an adatom, a finer k-mesh than the energies' moved an energy of adsorption by up to 0.02 eV (0.8%), a wider cell (where the site was the same) by 0.006 eV (0.3%), and more held layers by 0.04 eV (1.9%), where the percentages are of those energies' mean size. The clean slab has no moment in rev-vdW-DF2, but r²SCAN+rVV10 has a magnetic state that is 41 meV an atom lower, which isn't used.", "method": "Plane-wave PAW DFT in our DFT code. rev-vdW-DF2 made the structures and vibrations, from starts that learned potentials proposed, and r²SCAN+rVV10, optB88-vdW and RPBE are single points on those structures. optB88-vdW is close kin to rev-vdW-DF2, so their agreement shows little. RPBE has no dispersion, so it binds large fragments too weakly, to the slab and to each other. A star marks what is adsorbed. Energies are electronic, with no zero-point energy unless they say so. PET-MAD ran with D3 dispersion. The slab is Al32Co32, with its lowest 32 atoms held, in a cell of 0.91 nm² by 25 Å, with a dipole correction. Its k-mesh is 2×2 shifted for structures and 3×3 shifted for energies, which are extrapolated from a Gaussian smearing of 0.2 eV. Each energy had a search for lower electronic states. rev-vdW-DF2's also tested for a magnet, and the other methods have spin only where it found one. In a bond or a structure the slab's atoms are marked (s) and the layer's (l), and z is from the slab's highest atom under the layer alone. Atoms count as bonded within 1.22 times the sum of their covalent radii plus 0.1 Å, and hollows of different stacking aren't told apart. Wavenumbers are with the slab held still, so by the reduced mass the stretch of a bond to one of its atoms is too low, by up to about half where that atom is much the lighter. The layer is held still too, so the stretch of a heavy atom's bond to one of its light atoms can be several times too low. The layer's copies are spectators, and whatever the equation names is added to them. Every structure has that same count, which stay whole on the slab but are arranged anew, and its energy is taken against the layer alone, as its own search arranged it, which needn't be the lowest way. What is added can squeeze the spectators into the rest of a small cell, which can cost more than on a wide face at this coverage. Only a metal atom that is added, bare or in a complex, may bond to spectators, and not if one of its ligands is their like. Any other bond to one counts as another species, and so as another step. Whether such a layer would form, or last at a process's temperature, isn't tested here. Each reactant and product is at its lowest found, in a cell of its own with the whole layer.", "the_layer_alone_in_rev-vdW-DF2": {"copies_by_their_bonds": {"Al to 2 Al and 2 Co": 6}, "contacts_of_bonding_length_between_copies": {"Al–Al": 4}}, "search": "The learned potential PET-MAD began 18 scans and 40 guesses with the bonds half made, tried tops in 64 further arrangements of the spectators, and refined the lowest.", "known_errors": ["Against 15 barriers of small molecules on Ru, Rh, Ir and NiAl, derived from measurements (three are those of functionals that match molecular beams, one of them RPBE), the mean absolute error was 0.41 eV (46% of the mean size) in rev-vdW-DF2, 0.50 (55%) in r²SCAN+rVV10, 0.35 (39%) in optB88-vdW and 0.16 (18%) in RPBE. On average rev-vdW-DF2 put the 7 from the gas 0.56 eV (77%) too low, the 5 splittings on the surface 0.29 eV (31%) too low and the 3 recombinations 0.28 eV (22%) too high. In rev-vdW-DF2, 29 differences between them of over 0.2 eV (0.87 on average) were 58% off, and 86% had the right sign. So rev-vdW-DF2 missed our pass mark (0.2 eV and 25%, with differences under 50% off and 85% right in sign). RPBE met it. Trends between faces are barely tested. No measured case had a halogen, a precursor or a large ligand, or was on Mo or a silicide.", "In all 26 whole reactions that were checked against tabulated enthalpies (of metal halides, carbonyls and RuO₄), all four methods put the way from the gaseous precursor to the film too far uphill, by a mean 1.6 to 1.9 eV a molecule (47% to 57% of the mean size). Their spread doesn't show this error, and how it's shared among the steps is unknown.", "That check is of clean faces. Among spectators only two values were checked, water's binding among O on Ru and CO's barrier to burning among O on Rh (with 0.44 of a layer, against the measured 0.5), and the mean absolute error was 0.18 eV (20% of the mean size) in rev-vdW-DF2, 0.33 (37%) in r²SCAN+rVV10, 0.18 (21%) in optB88-vdW and 0.27 (30%) in RPBE. These are too few for a pass.", "A lower arrangement may exist. A fragment that is no step's reactant has seldom had such a start.", "Of 161 random states and tops on covered faces, a search twice as long from another seed found one lower by over 0.1 eV for 29 (18%), by 1.12 eV at most, and only a higher one for 25. It found one for 1 of the 2 that had none.", "In 14 random cases with no spin in the narrower cells, VASP's r²SCAN+rVV10 gave the saddles' heights over their two ends within 0.008 eV of this program's on average (1.0% of their mean size), and 0.04 eV at worst."], "outcome": "Its barrier is unknown, which doesn't show that the step is slow. At the top that was found, a spectator had reacted or been pushed off, or an atom of the slab had left its site. That may mean that the layer leaves it no room or reacts with it, or only that the search failed.", "reaction_energy_eV": {"covered": {"rev-vdW-DF2": -0.83, "r²SCAN+rVV10": -0.88, "optB88-vdW": -0.82, "RPBE": -0.86, "range": "0.06 eV, 7% of their mean size (0.06 eV without RPBE)", "signs": "agree"}, "clean": {"rev-vdW-DF2": 0.15, "optB88-vdW": 0.09, "RPBE": -0.08}}, "doubts": ["Some of these results are doubtful; see the notes after them."], "notes_on_the_results": {"doubts": ["In rev-vdW-DF2 1 of 5 starts of Co(CO)2* didn't stay as they were. The lowest of those bonded to a spectator, or changed or pushed off one, 1.15 eV above the given state.", "Co(CO)2* on the clean face has a ligand that touches its Co only by another atom than the usual C, which is 2.47 Å away.", "Co(CO)2* on the clean face has a moment, but r²SCAN+rVV10 would make the whole slab a magnet. So that method ran without spin, and its energy includes rev-vdW-DF2's change with spin, of -0.15 eV.", "Co(CO)* on the clean face has a moment, but r²SCAN+rVV10 would make the whole slab a magnet. So that method ran without spin, and its energy includes rev-vdW-DF2's change with spin, of -0.35 eV."]}, "run_times": ["a search for a fragment's layers with the learned potential PET-MAD (119 atoms): 3,109 s on 16 vCPUs (AMD EPYC).", "anneals by molecular dynamics, and relaxations with a learned potential, and not DFT (94 atoms): 116 s on one shared H100.", "relaxations with a learned potential, and not DFT (94 atoms): 1 s on one shared H100.", "rev-vdW-DF2 relaxation of a slab in our DFT code, 4 runs (94 atoms): 56 to 166 s each on 16 vCPUs (AMD EPYC).", "rev-vdW-DF2 single point on a slab in our DFT code, with a search for lower electronic states, 3 runs (94 to 99 atoms): 27 to 1,017 s each on 16 vCPUs (AMD EPYC, Intel Xeon).", "a search for a fragment's poses with the learned potential PET-MAD (69 atoms): 762 s on 16 vCPUs (AMD EPYC).", "a search for a step's saddles with the learned potential PET-MAD, 2 runs (69 to 99 atoms): 934 to 1,414 s each on 16 vCPUs (AMD EPYC, Intel Xeon).", "a search for a fragment's poses among spectators with the learned potential PET-MAD (99 atoms): 1,025 s on 16 vCPUs (Intel Xeon).", "rev-vdW-DF2 search for a saddle and its ends in our DFT code, with the learned potential PET-MAD choosing the steps (99 atoms): 996 s on 16 vCPUs (AMD EPYC).", "r²SCAN+rVV10 single point on a slab in our DFT code, with a search for lower electronic states, 2 runs (94 to 99 atoms): 108 to 111 s each on 16 vCPUs (AMD EPYC).", "optB88-vdW single point on a slab in our DFT code, with a search for lower electronic states, 2 runs (94 to 99 atoms): 33 to 39 s each on 16 vCPUs (AMD EPYC).", "RPBE single point on a slab in our DFT code, with a search for lower electronic states, 2 runs (94 to 99 atoms): 34 to 51 s each on 16 vCPUs (AMD EPYC, Intel Xeon).", "rev-vdW-DF2 force constants of an adsorbate by finite differences in our DFT code (99 atoms): 400 s on 16 vCPUs (AMD EPYC)."]}